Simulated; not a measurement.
{"formula": "Fe5Cu", "space_group": "Cmmm", "property": "plasma frequency and Fermi velocity", "method": {"name": "r²SCAN", "program": "The DFT code and BoltzTraP2 26.3.1", "known_error": "In our tests on 28 metals, its plasma frequencies missed the measured ones by 13% in the median and were mostly too high, most of all in the magnets Fe and FeSn, at 1.7 and 2.6 times the measured."}, "notes": ["BoltzTraP2 interpolated the bands from 1210 irreducible k-points. The sums over the Fermi surface are at 300 K, without spin–orbit coupling. The plasma frequency is Drude's, unscreened. All electrons are taken to have one mean free path λ, which isn't calculated. Correlations that make electrons heavier are left out.", "These are the figures of the magnetic order that is given, and can change much with that order.", "The remaining notes are on the crystal's structure and ground state.", "r²SCAN puts the magnetic metals Cr, Fe and Co too low in energy beside many of their compounds, so one that has been made can seem unstable, most of all where that element is among its competing phases.", "r²SCAN can give a metal moments that are too large, or that the real one lacks, and can choose the wrong order."], "values": {"plasma_frequency_eV": 5.78, "rms_fermi_velocity_1e5_m_per_s": 4.21, "resistivity_times_mean_free_path_1e-16_ohm_m2": 9.07, "lowest_plasma_frequency_eV": 5.73, "highest_plasma_frequency_eV": 5.85, "resistivity_times_mean_free_path_along_best_axis_1e-16_ohm_m2": 7.02, "resistivity_times_mean_free_path_along_worst_axis_1e-16_ohm_m2": 10.6, "spin_polarisation_of_current_percent": 67}, "structure": {"cell": {"a": 4.02, "b": 11.987, "c": 2.929}, "sites": [["Fe", "2a", 0, 0, 0], ["Fe", "4i", 0, 0.3311, 0], ["Fe", "4j", 0, 0.1649, 0.5], ["Cu", "2c", 0.5, 0, 0.5]], "relaxed_in": "r²SCAN", "starting_structure": "a calculated one from the Alexandria database"}, "ground_state": {"method": "r²SCAN", "program": "dft", "energy_above_hull_meV_per_atom": 77, "magnetic_order": "ferromagnetic"}, "notes_on_the_results": {"notes": ["The plasma frequency is 5.85 eV along c, 5.74 along a and 5.73 along b, with a root mean square of 5.78.", "The resistivity times λ is 7.02 × 10⁻¹⁶ Ω m² along c, 10.6 along a and 10.6 along b, with a harmonic mean of 9.07.", "The mean plasma frequency is 5.28 eV for the majority spin and 2.34 eV for the minority spin, which add in squares. In these sums the two spins have 0.13 and 0.71 states per eV and atom, with root-mean-square velocities of 9.69 and 1.86 × 10⁵ m/s. With one relaxation time, the current's spin polarisation is 67%, in favour of the majority spin."]}, "run_times": {"this_property": ["r²SCAN single point with band energies, 7 runs (6 atoms, 1,188 k-points, spin-polarised): from 16 s (bands at 404 k-points) to 31 s (bands at 320 k-points) on 16 vCPUs, summing to 2.8 min.", "BoltzTraP2, band interpolation and Boltzmann transport, 3 runs (6 atoms, 13 bands): from 28 s (190 irreducible k-points) to 46 s (1,210 irreducible k-points) on 4 vCPUs (AMD EPYC), summing to 1.8 min.", "Together these used 52 vCPU-minutes."]}}